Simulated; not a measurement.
{"formula": "Ag2WO4", "space_group": "Fd-3m", "property": "orbital make-up of the electronic states", "method": {"name": "r²SCAN, with Löwdin's projections of the states", "program": "our DFT code", "known_error": "In our tests on 61 crystals, our DFT code and VASP agreed within 0.05 eV on a centre and 1 point on a share nine times in ten, but another choice of orbitals often changes a share by 10 to 60% of itself, and typically moves a centre by 0.1 eV, or by 0.3 for an early metal's d and 0.7 for a metal's p."}, "notes": ["Our DFT code projects the states on free atoms' orbitals, made orthogonal by Löwdin's method, and our own script averages over energy, so counts and shares are approximate.", "A shell's centre is the mean energy of the middle 80% of its filled states, over all its element's atoms, and its marks are the means around their 10% and 90% points. Its count includes its share of the bonds, so a formally empty shell has one too.", "What a shell has below the lowest energy that is counted, as in the 2s bands of N, O and F, is left out, so its count can be short.", "Energies are from the valence-band top, and states are counted down to −12 eV. A shell may have gaps between its marks, so its centre is a mean and needn't be a level. Weight in a distant band can pull a mark far out, and the centre too.", "The shares of the highest filled and the lowest empty state are means over any states that are degenerate with them. Those within 0.3 eV can differ, since a flatter band nearby can outweigh that state.", "These states are calculated without spin–orbit coupling, which would split W 5d.", "The remaining notes are on the crystal's structure and ground state.", "r²SCAN puts Cu's and Ag's filled d levels too high, so such a compound's gap is typically 0.8 to 1.5 eV too narrow, and can close."], "caution": "Some of these results are doubtful; see the notes after them.", "values": {"filled_shells": {"Ag 4d": {"electrons_per_atom": 9.9, "centre_eV": -1.45, "lower_mark_eV": -3.4, "upper_mark_eV": -0.4}, "W 5d": {"electrons_per_atom": 3.2, "centre_eV": -4.86, "lower_mark_eV": -5.6, "upper_mark_eV": -2.0}, "O 2p": {"electrons_per_atom": 4.9, "centre_eV": -3.52, "lower_mark_eV": -5.4, "upper_mark_eV": -0.9}}, "shares_within_0.3_eV_of_the_valence_band_top_percent": {"Ag 4d": 61, "O 2p": 36, "W 5d": 1, "the rest": 2}, "shares_within_0.3_eV_of_the_conduction_band_bottom_percent": {"O 2p": 4, "W 5d": 2, "Ag 4d": 1, "the rest": 93}, "shares_of_the_highest_filled_state_percent": {"Ag 4d": 56, "O 2p": 44, "the rest": 1}, "shares_of_the_lowest_empty_state_percent": {"O 2p": 4, "Ag 4d": 1, "the rest": 95}}, "structure": {"origin_choice": 2, "cell": {"a": 9.345}, "sites": [["Ag", "16c", 0, 0, 0], ["W", "8b", 0.375, 0.375, 0.375], ["O", "32e", 0.2646, 0.2646, 0.2646]], "relaxed_in": "r²SCAN", "starting_structure": "a calculated one from the Open Quantum Materials Database"}, "ground_state": {"method": "r²SCAN", "program": "our DFT code", "energy_above_hull_meV_per_atom": 16, "magnetic_order": "none"}, "notes_on_the_results": {"notes": ["The rest of the states lies in shells that aren't named, such as most elements' outer s, or in no orbital, as between the atoms. At the conduction-band bottom it is so large that the named shells are a poor description. Most metals' empty p shells aren't projected on, so their neighbours' counts and shares take in part of that weight.", "The remaining notes are on the crystal's structure and ground state.", "The crystal lies 16 meV per atom above another structure of this formula, one from the Materials Project in space group Pnnm."]}, "run_times": {"this_property": ["Our DFT code, r²SCAN single point with density of states (14 atoms, 5×5×5 k-mesh, 11×11×11 k-mesh for the density of states): 8 s on 16 vCPUs (AMD EPYC)."]}}